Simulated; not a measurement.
{"formula": "Y6GaAl2", "space_group": "Immm", "property": "optical response and colour of a metal", "method": {"name": "r²SCAN", "program": "dft", "known_error": "In our tests on 21 metals, its reflectance near 633 nm missed the measured one by 4 percentage points in the median, but by 19 to 28 in copper, TiN and AuAl₂, and in an earlier test by 38 in VN."}, "notes": ["The spectrum is that of independent particles, without local fields or spin–orbit coupling. The free electrons' damping isn't calculated, but taken as 0.1 eV. The transitions between bands are smeared by 0.1 eV, and their lifetimes, which would smooth peaks and dips, are left out.", "A reflectance is a flat surface's at normal incidence, and the colour is that of its mirror reflection in daylight. They and ε are means over polarisations. The film is free-standing and has that mean ε, and the sunlight is AM1.5G. The sphere is far smaller than the wavelength, and a value for a range is a mean over photon energy.", "The lowest plasmon is taken as the first energy at which ε₁ rises through zero with an ε₂ under 2, or under 5 if that zero is sharp. The strongest peak of energy loss can lie far higher. Over 8 eV ε₁ often grazes zero, so the plasmon can be many eV wide, and another zero could have counted. Its energy hasn't been tested against measurement."], "values": {"unscreened_plasma_energy_of_free_electrons_eV": 1.21, "least_unscreened_plasma_energy_over_polarisations_eV": 1.13, "polarisation_of_plasmon_and_onset": "along c", "lowest_plasmon_eV": 12.71, "interband_onset_eV": null, "reflectance_percent": {"450 nm": 48, "550 nm": 54, "633 nm": 55, "650 nm": 55}, "permittivity_at_633_nm": {"ε1": -2.9, "ε2": 17}, "interband_ε2": {"0.5 eV": 65, "0.75 eV": 43, "1 eV": 38, "1.25 eV": 30, "1.5 eV": 23, "2 eV": 17, "3 eV": 9.2, "5 eV": 5.3}, "plasmonic_quality_−ε1/ε2_at_633_nm": 0.17, "colour_CIELAB": {"L*": 78, "a*": 0, "b*": 5, "C*": 5}, "sunlight_absorbed_by_an_opaque_piece_percent": 44, "daylight_through_a_10_nm_film_percent": 30, "width_of_hyperbolic_range_eV": 0.0, "absorption_of_a_small_sphere_in_water_um2_per_um3": {"400 to 700 nm": 22, "700 to 1350 nm": 5.7}, "mean_interband_ε2_from_800_to_2500_nm": 37}, "structure": {"cell": {"a": 9.679, "b": 9.836, "c": 10.455}, "sites": [["Y", "8l", 0, 0.2917, 0.3239], ["Y", "8m", 0.1951, 0, 0.2469], ["Y", "8n", 0.1762, 0.2654, 0], ["Ga", "2a", 0, 0, 0], ["Ga", "2c", 0.5, 0.5, 0], ["Al", "4e", 0.357, 0, 0], ["Al", "4j", 0.5, 0, 0.3778]], "relaxed_in": "r²SCAN", "starting_structure": "a calculated one from the Alexandria database"}, "ground_state": {"method": "r²SCAN", "program": "dft", "energy_above_hull_meV_per_atom": 43, "magnetic_order": "none"}, "notes_on_the_results": {"notes": ["The free electrons' plasma energy is 1.21 eV (1.2 along a, 1.1 along b and 1.3 along c). The plasmon is given for light polarised along c, where the crystal conducts best. That polarisation's ε₁ first rises through zero at 0.81 eV, but with an ε₂ of 33 that is too damped to count as a plasmon. The lowest zero that is sharp, or has little loss, is the plasmon at 12.71 eV.", "For light polarised along c, the ε₂ of the transitions between bands is already over 1 at 0.3 eV, the lowest energy that is looked at, so no onset is given. A clear window, in which it stays under 1 just above the plasmon, is looked for only where the plasmon lies under 5 eV.", "At 633 nm, depending on the polarisation, it reflects 55% along a, 53% along b and 58% along c, a contrast of 5 points.", "The absorption of a small sphere of it in water has no strong, clear peak between 0.5 and 5 eV, but rises to 72 μm² per μm³ by 5 eV. The sphere's plasmon needs ε₁ near −3.5 and a small ε₂.", "From 5.39 eV to 6.00 eV, ε₁ is negative for one polarisation and positive for another, and that is the widest of several such stretches. But to count as hyperbolic it has to be larger in size than ε₂ in both, and no such range is 0.05 eV wide. Within that stretch it comes nearest at 5.60 eV, where ε is −0.83 + 5.7i along a, −1.3 + 6.4i along b and 0.26 + 5.5i along c."]}, "run_times": {"this_property": ["r²SCAN single point with independent-particle optics (18 atoms, 5×5×5 k-mesh, 282 bands, k·p interpolation between the k-points): 86 s on 16 vCPUs (AMD EPYC)."]}}